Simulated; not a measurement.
{"formula": "MnInO3", "space_group": "P6_3/mmc", "property": "electric field gradients and quadrupole couplings", "method": {"name": "r²SCAN+U (U = 1.7 eV on Mn)", "program": "dft", "known_error": "In our tests on 74 crystals, none a known magnet or with a U, 83 quadrupole couplings lay typically 10% from the measured ones, but small ones can be far off, and in four salts with nearly degenerate d orbitals Fe's Mössbauer splittings were mostly 1.6 to 3 times too large."}, "notes": ["The gradients are for atoms at rest. Vzz is the tensor's principal value of largest size. A coupling is the size of eQVzz/h, for the isotope's tabulated quadrupole moment Q (Stone, IAEA, INDC(NDS)-0833, 2021). A site's number counts its element's sites in the structure's order.", "Spin–orbit coupling is left out, which can move the gradients at and beside In. In our tests it moved some heavy elements' by next to nothing, and Bi's in Bi₂Se₃ by over half.", "The gradients are those of the magnetic state, whose order, uneven filling of the orbitals or slight distortion can give a site a gradient or an asymmetry that the structure's symmetry forbids. Where it makes a site's atoms differ, the largest is given. An NQR line leaves out the hyperfine field of that order, which would split it.", "The remaining notes are on the crystal's structure and ground state.", "Another structure of this formula, one from the Materials Project in space group P6_3cm, lies 6 meV per atom below the crystal.", "A real form can lie above another if it is made at high pressure or temperature. DFT can also misrank two forms, as r²SCAN puts rutile above anatase, and hcp Co above bcc.", "In our tests on oxides, the gap in r²SCAN with a U missed measured ones by 0.5 eV on average, and was about as often too wide as too narrow.", "r²SCAN+U can choose the wrong magnetic order, or give one to a crystal that really has none."], "caution": "The crystal's structure or ground state is in some doubt; see the notes after the results.", "values": {"sites": {"Mn": {"Vzz_1e21_V_per_m2": 6.34, "asymmetry": 0.04, "isotope": "55Mn", "quadrupole_coupling_size_MHz": 50.6, "highest_NQR_line_MHz": 15.2}, "In": {"Vzz_1e21_V_per_m2": 10.2, "asymmetry": 0.06, "Vzz_axis": "along c", "isotope": "115In", "quadrupole_coupling_size_MHz": 191, "highest_NQR_line_MHz": 31.8}, "O1": {"Vzz_1e21_V_per_m2": -7.51, "asymmetry": 0.03, "isotope": "17O", "quadrupole_coupling_size_MHz": 4.65, "highest_NQR_line_MHz": 1.4}, "O2": {"Vzz_1e21_V_per_m2": 1.97, "asymmetry": 0.05, "isotope": "17O", "quadrupole_coupling_size_MHz": 1.22, "highest_NQR_line_MHz": 0.365}}}, "structure": {"cell": {"a": 3.403, "c": 11.6}, "sites": [["Mn", "2c", "1/3", "2/3", 0.25], ["In", "2a", 0, 0, 0], ["O", "2b", 0, 0, 0.25], ["O", "4f", "1/3", "2/3", 0.0852]], "relaxed_in": "r²SCAN+U (U = 1.7 eV on Mn)", "starting_structure": "a calculated one from the Materials Project"}, "ground_state": {"method": "r²SCAN+U", "program": "dft", "energy_above_hull_meV_per_atom": 7, "magnetic_order": "antiferromagnetic", "kind_of_order_is_decided_in_this_method": false}, "notes_on_the_results": {"notes": ["By Löwdin's projections, In's p orbital along the axis of Vzz holds 0.39 electrons, and the two across it 0.40 each on average. These counts move charge from anions to cations, so they compare only between sites with like neighbours, and to about 0.03 electron. So small an imbalance says little about the gradient.", "The remaining notes are on the crystal's structure and ground state.", "The magnetic order is undecided, since the states that were compared may fill their orbitals differently.", "In rougher runs, whose k-points may differ, another magnetic order has nearly the lowest one's energy, and a gap in r²SCAN+U that is about 0.4 eV wider.", "In its magnetic order, a distortion strains the crystal by up to 0.6% and shifts atoms by up to 0.01 Å, which is averaged out in the structure that is given.", "The electrons with a U may settle in several states, and this is the lowest that a search found in this cell."]}, "run_times": {"this_property": ["r²SCAN+U single point with electric field gradients (20 atoms, 288 k-points, spin-polarised): 41 s on 16 vCPUs (Intel Xeon).", "r²SCAN+U single point (20 atoms, 288 k-points, spin-polarised): 28 s on 16 vCPUs (AMD EPYC).", "Together these used 18 vCPU-minutes."]}}